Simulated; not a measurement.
{"formula": "CoFeS2", "space_group": "Aem2", "property": "band gap", "method": {"name": "HSE06, without phonons or spin–orbit coupling", "program": "dft", "known_error": "In our tests on 44 magnetic insulators of 3d metals, HSE06 missed the measured gap, mostly an edge of absorption, by 0.7 eV on average, and was usually too wide."}, "notes": ["Whether the gap is direct is judged in the zone of the magnetic cell, which is twice as large as the crystal's primitive cell and folds its bands.", "HSE06 can open a false gap in a magnetic chalcogenide, pnictide or intermetallic compound of V, Cr, Fe, Co or Ni that is really a metal, or make a real gap far too wide: in one of our tests three times the measured one.", "The remaining notes are on the crystal's structure and ground state.", "r²SCAN's large moments can open a gap in a chalcogenide or pnictide of Fe, Co or Ni that is really a metal, as FeSe is, though a real gap may also be over twice as wide.", "r²SCAN+rVV10 can choose the wrong magnetic order, or give one to a crystal that really has none."], "structure": {"cell": {"a": 3.65, "b": 7.683, "c": 10.077}, "sites": [["Co", "4a", 0, 0, 0], ["Fe", "4c", 0.4898, 0.25, 0.0198], ["S", "4b", 0.5, 0, 0.1389], ["S", "4c", 0.017, 0.25, 0.3834]], "relaxed_in": "r²SCAN+rVV10", "starting_structure": "a calculated one from the Alexandria database"}, "values": {"band_gap_eV": 1.9, "gap_type": "direct", "least_direct_gap_eV": 1.9}, "ground_state": {"method": "r²SCAN+rVV10", "program": "dft", "energy_above_hull_meV_per_atom": 65, "band_gap_eV": 0.75, "magnetic_order": "antiferromagnetic"}, "notes_on_the_results": {"notes": ["The remaining notes are on the crystal's structure and ground state.", "The crystal's relaxation began in space group P-4m2 with 4 atoms in the primitive cell, and didn't keep that symmetry."]}, "run_times": {"this_property": ["HSE06 single point with band energies (16 atoms, 36 k-points, bands at 11 k-points, spin-polarised): 1.9 min on 16 vCPUs (AMD EPYC)."]}}